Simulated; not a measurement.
{"film": "amorphous In–Zn oxide (In:Zn = 1:3)", "defect": "one added H", "method": "Plane-wave PAW DFT in VASP 6.6.1, with the potentials In_d, Ga_d_GW, Zn, O and H, at 450 eV, in a periodic amorphous cell of about 72 metal atoms, made self-consistent at the one k-point (¼, ¼, ¼). Each run begins with a rough one in PBEsol, which in a charged cell gives a BRMIX warning, as it starts from neutral atoms. Every run is a single point at a structure that r²SCAN relaxed in our DFT code, in a cell that a learned potential had quenched. A defect's structure is a minimum from a search about one site. It needn't be the lowest there, nor its charge the stable one. The cell has one defect for about 100 O, and a uniform background cancels any charge. Its O are matched to the perfect film's by the least movement, which also names any vacant site, and a distance from the defect is from the nearest of that site and its H. r²SCAN and LAK are meta-GGAs, and HSE06 is a screened hybrid. A quadrupole coupling, as NMR sees it, is C_Q = eQV_zz/h, where V_zz is the largest principal value in size of the electric field gradient at the nucleus, with the atoms at rest and no spin. η is that tensor's asymmetry, from 0 to 1, and near 1 the sign of C_Q means little. Q is 2.85783 for ²H, −25.58 for ¹⁷O, 772 for ¹¹⁵In, 107 for ⁷¹Ga and 122 for ⁶⁷Zn, in mb (Pyykkö, Mol. Phys. 116, 1328, 2018), the last good to 8%. The cores are frozen, so their polarisation is left out. The atoms described are any H, any hydroxyl's O, the nearest metal to any H on metal and, where electrons are trapped, the nearby metal or pair of metals whose spheres gain most s electrons in r²SCAN. Beside an H, those must also match the metals that hold the electrons in our DFT code. If that leaves no O or no metal, the most changed one is added, which is that within 4 Å whose 1s level the defect moves most, up or down. In, Ga and Zn count as bonded to O within 2.65, 2.35 and 2.5 Å, and to H within 2.45, 2.2 and 2.25, and H to O within 1.3.", "film's_making": "The film is modelled by 7 cubic, periodic and stoichiometric cells of 153 atoms, with no surface and no hydrogen of their own. A learned potential cooled each from a melt, at 30 K/ps from 1,900 to 700 K, at no pressure. Most compositions were cooled more slowly, but those like this one then tend to crystallise. 3 more of this film's cells were dropped for beginning to crystallise. r²SCAN relaxed the cells to zero pressure, though a cube keeps a shear stress of about 1 GPa, and aged them: it put a vacancy (neutral, and +2) or a proton at each O, or a hydride beside each metal atom, relaxed, undid that and relaxed again, and kept any form that was over 0.04 eV lower with no O–O or metal–metal bond. A wider search can still find lower ones. A sputtered or ALD film isn't made so, and its structure may differ.", "known_errors": "Against PySCF's r²SCAN with all electrons in 11 small molecules, the gradients at In, Ga and Zn were on average 10 to 12% too small with the usual potentials, and 2 to 4% with semicore ones, which free the next s and p shells. With either they were about 4% too small at O, and 3% too large at H. In four cells of amorphous InGaZnO₄, semicore potentials raised In's by 10%, Ga's by 9% and Zn's by 4%. No value here is corrected for that. In five defects' cells with the usual potentials, a cutoff of 600 eV or four k-points moved an element's in r²SCAN by under 1% on average. No larger cell was tried, and no second code has repeated a film.", "lab_check": "Against seven measured couplings of Zn, Ga and O in crystalline oxides and hydroxides, r²SCAN's median miss was 20%, which misses our bar of 15%, LAK's 20% and HSE06's 18%. r²SCAN's were 20 to 26% too small at three Ga, 43% at the one Zn, and up to 17% too large at three O. With semicore potentials, which we tried afterwards, its median miss was 18%. We found none at In or H, or in a film.", "series": "Quadrupole couplings: added H atoms in amorphous In–Zn oxide (In:Zn = 1:3)", "cell": {"name": "cell 5, site 93", "atoms_with_no_defect": "In18 Zn54 O81", "side_Å": 12.4, "film's_density_g/cm³": 6.03}, "charge": "+1", "hydrogen_is": "a hydroxyl", "atoms_within_4_Å_of_the_defect_or_described_below,_by_their_numbers_in_this_cell,_xyz_in_Å": "H 153: 0.00 0.00 0.00; O 104: 0.24 -0.55 -0.77; O 133: -1.53 -0.42 1.42; Zn 52: 0.94 0.98 -1.98; In 11: -1.89 -1.49 -0.51; Zn 51: 0.05 0.22 2.47; O 93: -1.35 2.17 -0.28; In 12: 1.29 -2.28 0.15; O 95: 1.50 1.51 1.74; Zn 30: -2.70 1.13 0.63; O 135: 1.41 -1.26 2.37; In 7: 0.33 3.00 0.65; O 91: -0.68 -2.95 0.62; O 82: -3.18 0.08 -0.98; O 77: 3.16 -1.07 0.04; O 122: 1.29 2.86 -1.17; Zn 53: 2.89 0.00 1.74; O 80: -0.44 1.05 -3.28; Zn 44: -1.17 -2.28 2.44; O 120: 2.80 0.88 -2.22; Zn 25: -0.74 -0.93 -3.63; In 0: -1.73 2.56 -2.28; O 109: -1.84 -2.28 -2.49", "nuclei": [{"nucleus": "²H of atom 153", "is": "a hydroxyl's H", "neighbours_(and_how_many_O_each_metal_has)": "nearest O at 0.974 and 2.13 Å; its O has Zn at 2.07 Å (4 O), In at 2.22 Å (6 O), In at 2.35 Å (6 O)", "C_Q_MHz": {"r²SCAN": 0.278, "LAK": 0.278, "HSE06": 0.28}, "η": {"r²SCAN": 0.03, "LAK": 0.03, "HSE06": 0.02}}, {"nucleus": "¹⁷O of atom 104", "is": "a hydroxyl's O", "neighbours_(and_how_many_O_each_metal_has)": "Zn at 2.07 Å (4 O), In at 2.22 Å (6 O), In at 2.35 Å (6 O); H at 0.974 Å", "from_the_defect_Å": 0.97, "in_the_perfect_film": "Zn at 1.93 Å (4 O), In at 2.07 Å (6 O), In at 2.12 Å (6 O)", "moved_from_there_Å": 0.24, "in_the_perfect_film_in_r²SCAN": {"C_Q_MHz": 4.67, "η": 0.21}, "C_Q_MHz": {"r²SCAN": -5.6, "LAK": -6.01, "HSE06": -5.59}, "η": {"r²SCAN": 0.43, "LAK": 0.36, "HSE06": 0.44}}, {"nucleus": "¹¹⁵In of atom 12", "is": "the most changed metal within 4 Å", "neighbours": "O at 2.05, 2.13, 2.22, 2.23, 2.28 and 2.44 Å; nearest metal In at 3.20 Å", "from_the_defect_Å": 2.62, "in_the_perfect_film": "O at 2.05, 2.07, 2.17, 2.28, 2.35 and 2.47 Å; nearest metal Zn at 3.18 Å", "moved_from_there_Å": 0.14, "in_the_perfect_film_in_r²SCAN": {"C_Q_MHz": -348, "η": 0.81}, "C_Q_MHz": {"r²SCAN": 272, "LAK": 269, "HSE06": 285}, "η": {"r²SCAN": 0.69, "LAK": 0.69, "HSE06": 0.69}}], "other_atoms_within_4_Å": {"columns": "the atom (and its neighbours), its distance from the defect in Å, C_Q in MHz in the perfect film in r²SCAN, the same here in r²SCAN, LAK and HSE06, and η here in r²SCAN", "rows": ["O 133 (InZn4) 2.13 -3.02 -2.54 -2.48 -2.57 0.17", "Zn 52 (4 O) 2.40 23.9 -29.7 -30.0 -30.9 0.22", "In 11 (6 O) 2.46 133 224 222 236 0.39", "Zn 51 (4 O) 2.48 17.1 17.9 18.4 18.3 0.50", "O 93 (In2Zn) 2.57 5.43 4.70 4.37 4.94 0.75", "O 95 (InZn3) 2.75 -2.93 -2.68 -2.50 -2.84 0.46", "Zn 30 (4 O, was 5 O) 2.99 15.8 23.0 23.5 23.5 0.58", "O 135 (InZn3) 3.03 -2.30 -2.09 -2.05 -2.11 0.47", "In 7 (5 O) 3.09 -257 -273 -272 -289 0.49", "O 91 (In2Zn2) 3.09 2.43 2.64 2.48 2.74 0.43", "O 82 (In2Zn, was In2Zn2) 3.33 3.28 2.78 2.53 3.00 0.68", "O 77 (In2Zn2) 3.34 -1.56 1.23 1.22 1.22 0.72", "O 122 (InZn3) 3.35 0.65 0.98 0.97 1.03 0.60", "Zn 53 (4 O) 3.37 -11.4 -10.6 -10.8 -11.0 0.53", "O 80 (InZn3) 3.48 -1.80 -1.62 -1.52 -1.71 0.67", "Zn 44 (4 O) 3.54 36.0 36.3 37.0 36.8 0.44", "O 120 (Zn4) 3.68 1.12 -1.13 -1.05 -1.18 0.98", "Zn 25 (4 O) 3.82 -15.8 -15.6 -16.0 -16.3 0.86", "In 0 (5 O) 3.84 -226 -234 -233 -247 0.70", "O 109 (In3Zn) 3.85 -2.05 -1.80 1.75 -1.86 0.94"]}, "run_times": ["r²SCAN ground state, with core levels and field gradients, in VASP, 2 runs (153 to 154 atoms): 571 to 698 s each on 16 vCPUs (AMD EPYC).", "LAK ground state, with core levels and field gradients, in VASP (154 atoms): 551 s on 16 vCPUs (AMD EPYC).", "HSE06 ground state, with core levels and field gradients, in VASP (154 atoms): 2,042 s on 16 vCPUs (AMD EPYC)."]}